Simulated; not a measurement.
{"formula": "C20H19NO4S", "space_group": "P1", "property": "spin–orbit splittings at the band edges", "method": {"name": "r²SCAN with spin–orbit coupling", "program": "dft", "known_error": "In our tests on 11 semiconductors with no atom heavier than tellurium, r²SCAN's split-off energies were typically 5% under the measured ones (in Carrier and Wei, arXiv:cond-mat/0403409), while its gaps are usually too narrow, and its spin splittings have had only one test against measurement (Sakano et al., arXiv:1205.3005)."}, "notes": ["The bands, and so the gap, were made self-consistent with spin–orbit coupling, with no atom moved.", "Coordinates of k are in the reciprocal axes of the conventional cell.", "The remaining notes are on the crystal's structure and ground state.", "In a crystal of molecules, the gap in r²SCAN+rVV10 was typically 35 to 45% narrower than by G₀W₀ in our tests."], "structure": {"cell": {"a": 5.396, "b": 7.996, "c": 10.474, "alpha": 99.94, "beta": 104.63, "gamma": 93.65}, "sites": [["C", "1a", 0, 0, 0], ["C", "1a", -0.0016, 0.171, 0.9581], ["C", "1a", 0.0038, 0.4914, 0.8856], ["C", "1a", 0.0498, 0.0102, 0.1518], ["C", "1a", 0.1447, 0.5199, 0.3109], ["C", "1a", 0.1644, 0.2164, 0.8839], ["C", "1a", 0.1669, 0.3762, 0.848], ["C", "1a", 0.1796, 0.5796, 0.447], ["C", "1a", 0.2253, 0.0754, 0.4498], ["C", "1a", 0.3065, 0.1069, 0.2305], ["C", "1a", 0.3248, 0.5744, 0.2474], ["C", "1a", 0.396, 0.6929, 0.522], ["C", "1a", 0.4231, 0.7531, 0.6673], ["C", "1a", 0.5387, 0.6891, 0.3209], ["C", "1a", 0.5635, 0.2612, 0.5928], ["C", "1a", 0.5763, 0.7471, 0.4581], ["C", "1a", 0.5978, 0.2461, 0.451], ["C", "1a", 0.6744, 0.8517, 0.7527], ["C", "1a", 0.829, 0.2851, 0.9918], ["C", "1a", 0.8331, 0.4446, 0.9565], ["H", "1a", -0.0231, 0.4318, 0.2532], ["H", "1a", 0.0111, 0.6167, 0.86], ["H", "1a", 0.0441, 0.8814, 0.1744], ["H", "1a", 0.041, 0.5408, 0.4984], ["H", "1a", 0.1442, 0.9296, 0.9639], ["H", "1a", 0.295, 0.1273, 0.8571], ["H", "1a", 0.2985, 0.4123, 0.7921], ["H", "1a", 0.2976, 0.5266, 0.1409], ["H", "1a", 0.5118, 0.3861, 0.631], ["H", "1a", 0.6121, 0.3693, 0.4206], ["H", "1a", 0.679, 0.733, 0.2725], ["H", "1a", 0.6892, 0.9784, 0.7268], ["H", "1a", 0.693, 0.2483, 0.0452], ["H", "1a", 0.7306, 0.2325, 0.6655], ["H", "1a", 0.7461, 0.8345, 0.5134], ["H", "1a", 0.7043, 0.5341, 0.9846], ["H", "1a", 0.7617, 0.1789, 0.4376], ["H", "1a", 0.838, 0.7894, 0.7309], ["H", "1a", 0.8966, 0.0684, 0.1888], ["O", "1a", 0.0301, 0.9777, 0.4144], ["O", "1a", 0.2478, 0.7217, 0.7172], ["O", "1a", 0.3489, 0.1353, 0.5803], ["O", "1a", 0.4695, 0.1577, 0.1802], ["N", "1a", 0.3586, 0.1434, 0.3703], ["S", "1a", 0.6834, 0.8739, 0.928]], "relaxed_in": "r²SCAN+rVV10", "starting_structure": "a measured one from the Crystallography Open Database"}, "values": {"r²SCAN_gap_without_the_coupling_eV": 2.4, "r²SCAN_gap_with_the_coupling_eV": 2.4, "valence_top_at": "zone-boundary point k = (0.5, 0, 0)", "conduction_bottom_at": "near k = (−0.5, 0.42, 0.08)", "valence_spin_splitting_meV": 0, "valence_spin_splitting_coefficient_α_eV_Å": "under 0.05", "conduction_spin_splitting_meV": 0, "conduction_spin_splitting_coefficient_α_eV_Å": "under 0.05"}, "ground_state": {"method": "r²SCAN+rVV10", "program": "dft", "energy_above_hull_meV_per_atom": 190, "magnetic_order": "none"}, "notes_on_the_results": {"notes": ["Without the coupling, neither edge is a threefold level that lies clear of the other bands, so no split-off energy is given.", "Spins at the valence edge: the band's two branches lie within 1 meV of each other. Near the zone-boundary point k = (0.5, 0, 0) they have no splitting that is linear in k, or one with a coefficient under 0.05 eV Å.", "Spins at the conduction edge: the band's two branches lie within 1 meV of each other. Near the zone-boundary point k = (0.5, −0.5, 0) they have no splitting that is linear in k, or one with a coefficient under 0.05 eV Å."]}, "run_times": {"this_property": ["r²SCAN single point, 2 runs (45 atoms): 9 s (24 k-points) and 19 s (84 k-points) on 16 vCPUs (AMD EPYC).", "r²SCAN single point with band energies, 2 runs (45 atoms, 24 k-points): 14 s (bands at 29 k-points) and 27 s (bands at 108 k-points) on 16 vCPUs (AMD EPYC).", "r²SCAN+SOC single point with band energies (45 atoms, 24 k-points, with a search for the band edges over many further k-points): 2.1 min on 16 vCPUs (AMD EPYC).", "Together these used 53 vCPU-minutes."]}}